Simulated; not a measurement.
{"conductor": "Ru (hcp)", "space_group": "P6_3/mmc (194)", "shape": "a free-standing (10-10) film with both faces ending in Ru that, as cut, lies 0.78 Å above the next layer", "atoms_in_the_bare_cut's_repeat": "Ru20", "nominal_thickness_nm_at_r²SCAN's_lattice": 2.35, "series": ["The (10-10) films of Ru (hcp) with both faces ending in Ru that, as cut, lies 0.78 Å above the next layer"], "about": "The ballistic conductance counts the channels that are open along the current, with the atoms at rest. It's the most that this perfect periodic structure could pass, with ideal contacts, and isn't a resistivity: a real line conducts far less once it's longer than a mean free path, and roughness can scatter its surface's states most.", "method": "Plane-wave PAW DFT in VASP, in r²SCAN, PBEsol and RPBE, at 450 eV, with the datasets Ru_pv, about 15 Å of vacuum and no dipole correction. The structure is r²SCAN's, and in PBEsol and RPBE it's scaled evenly to that method's own bulk volume, without being relaxed again. The self-consistent run, which gives the work function, has a Gaussian smearing of 0.06 eV, and k-points that span 60 Å or more. In its fixed potential we took the bands and their slopes at 187 k-points in r²SCAN. Our own script then continued each level linearly across its cell of that mesh, found the chemical potential at 300 K, and averaged the number of open channels over the electrons' energies. The bulk's values are calculated likewise, along the same direction. The nominal thickness is that of a layer that holds the conductor's atoms at the bulk's mean volume for an atom. The excess energy is at 0 K, over as much of the bulk crystal as its atoms make. 1 fΩ m² is 10⁻¹⁵ Ω m², and one quantum is 77.5 µS.", "structure_found_by": "It's a flat cut through the crystal. It keeps r²SCAN's bulk lattice along its plane, in the shortest repeat. PBEsol relaxed all its atoms, both as cut and from a shaken start with no symmetry. The shaken one ended no lower, to within 7 meV, so r²SCAN then relaxed the other. Longer repeats and other packings weren't searched, so it needn't be the lowest form, and a real film might reconstruct or break up. r²SCAN's relaxation has 0.1 eV of smearing, and k-points that span 40 Å or more. With those it also tried a start with parallel moments and one with mixed signs. The cell is 0.036 eV lower with moments, so it was relaxed again with them, and the other methods start from those. Each method's final run also started from larger moments, whose state is taken, with no further relaxation, if it's over 3 meV lower. Another magnetic order may be lower still.", "tests": "Our sums gave free electrons' exact conductance within 1% in one, two and three dimensions, but they can miscount at a node or a small gap, usually upwards, unless the mesh there is very fine. Several metals' bulk conductances are within about 1% of those that a second code, our DFT code, gave by another method, and CoSi's and CuAl2's within 3%. A finer mesh moved most tested bulks' by at most about 1%. In seven films, of Cu, Ru, Mo, NiAl, MoP, CoSi and NbAs, a cutoff of 600 eV, 5 Å more vacuum, denser k-points or a finer mesh for the bands moved r²SCAN's conductance by at most 1.1%, its excess energy by 0.4% and its work function by 0.03 eV (0.7%). ", "lab_check": "The conductance hasn't been checked against measurements. The work functions missed our check, on 24 clean faces of ten elements, in films of 1.5 nm or more, against Derry, Kern and Worth's recommended values (as arXiv:1902.07811 quotes them). On average r²SCAN's were 0.28 eV (5.9%) off, PBEsol's 0.20 eV (4.2%) and RPBE's 0.41 eV (8.7%), mostly too low, where our mark was 5%. Their changes between faces were 38 to 43% off, against a mark of 35%, though about 89% had the right sign.", "doubts": ["Some of these results are doubtful; see the notes after them."], "results": {"r²SCAN": {"ballistic_conductance_along": {"[1-210]": {"in_quanta_of_2e2_over_h_per_nm_of_width": 37.1, "per_area_of_the_cross_section_per_fOhm_m2": 1.22, "the_bulk's_per_fOhm_m2": 1.46, "over_the_bulk's": 0.84, "quanta_with_the_chemical_potential_shifted_by_eV": {"-0.2": 38.2, "-0.1": 37.6, "+0.1": 37.1, "+0.2": 38.5}, "percent_in_the_up_spin": 50, "conductivity_over_the_bulk's_if_all_states_had_one_lifetime": 0.694}, "[0001]": {"in_quanta_of_2e2_over_h_per_nm_of_width": 33.1, "per_area_of_the_cross_section_per_fOhm_m2": 1.09, "the_bulk's_per_fOhm_m2": 1.68, "over_the_bulk's": 0.652, "quanta_with_the_chemical_potential_shifted_by_eV": {"-0.2": 36.2, "-0.1": 34.0, "+0.1": 32.2, "+0.2": 31.9}, "percent_in_the_up_spin": 50, "conductivity_over_the_bulk's_if_all_states_had_one_lifetime": 0.432}}, "density_of_states_at_the_chemical_potential_per_eV_and_atom_of_the_conductor": 0.831, "the_bulk's_density_of_states": 0.771, "work_function_eV": 4.76, "excess_energy_eV_per_atom": 0.229, "excess_energy_per_nominal_surface_J_m2": 3.17, "moments_in_the_atoms'_spheres_muB": {"least": -0.45, "most": 0.45, "sum": 0.0}}, "PBEsol": {"lengths_scaled_by": 0.9942, "ballistic_conductance_along": {"[1-210]": {"in_quanta_of_2e2_over_h_per_nm_of_width": 37.5, "per_area_of_the_cross_section_per_fOhm_m2": 1.24, "the_bulk's_per_fOhm_m2": 1.47, "over_the_bulk's": 0.846, "quanta_with_the_chemical_potential_shifted_by_eV": {"-0.2": 38.5, "-0.1": 38.1, "+0.1": 38.1, "+0.2": 39.7}, "percent_in_the_up_spin": 50, "conductivity_over_the_bulk's_if_all_states_had_one_lifetime": 0.658}, "[0001]": {"in_quanta_of_2e2_over_h_per_nm_of_width": 33.7, "per_area_of_the_cross_section_per_fOhm_m2": 1.12, "the_bulk's_per_fOhm_m2": 1.69, "over_the_bulk's": 0.662, "quanta_with_the_chemical_potential_shifted_by_eV": {"-0.2": 36.5, "-0.1": 35.4, "+0.1": 33.8, "+0.2": 35.2}, "percent_in_the_up_spin": 50, "conductivity_over_the_bulk's_if_all_states_had_one_lifetime": 0.442}}, "density_of_states_at_the_chemical_potential_per_eV_and_atom_of_the_conductor": 0.932, "the_bulk's_density_of_states": 0.777, "work_function_eV": 4.9, "excess_energy_eV_per_atom": 0.243, "excess_energy_per_nominal_surface_J_m2": 3.42, "moments_in_the_atoms'_spheres_muB": {"least": -0.16, "most": 0.16, "sum": 0.0}}, "RPBE": {"lengths_scaled_by": 1.0099, "ballistic_conductance_along": {"[1-210]": {"in_quanta_of_2e2_over_h_per_nm_of_width": 36.8, "per_area_of_the_cross_section_per_fOhm_m2": 1.2, "the_bulk's_per_fOhm_m2": 1.43, "over_the_bulk's": 0.839, "quanta_with_the_chemical_potential_shifted_by_eV": {"-0.2": 38.2, "-0.1": 37.7, "+0.1": 37.1, "+0.2": 39.6}, "percent_in_the_up_spin": 50, "conductivity_over_the_bulk's_if_all_states_had_one_lifetime": 0.659}, "[0001]": {"in_quanta_of_2e2_over_h_per_nm_of_width": 33.1, "per_area_of_the_cross_section_per_fOhm_m2": 1.08, "the_bulk's_per_fOhm_m2": 1.65, "over_the_bulk's": 0.657, "quanta_with_the_chemical_potential_shifted_by_eV": {"-0.2": 36.4, "-0.1": 34.6, "+0.1": 32.3, "+0.2": 34.6}, "percent_in_the_up_spin": 50, "conductivity_over_the_bulk's_if_all_states_had_one_lifetime": 0.434}}, "density_of_states_at_the_chemical_potential_per_eV_and_atom_of_the_conductor": 0.976, "the_bulk's_density_of_states": 0.845, "work_function_eV": 4.59, "excess_energy_eV_per_atom": 0.201, "excess_energy_per_nominal_surface_J_m2": 2.73, "moments_in_the_atoms'_spheres_muB": {"least": -0.26, "most": 0.26, "sum": 0.0}}, "PBEsol+SOC": {"no_result": "It's magnetic in PBEsol, and we added spin–orbit coupling only where there are no moments."}}, "agreement_on_the_conductance_per_area": {"[1-210]": {"range_across_methods_as_percent_of_their_mean": 3, "it_is": "below the bulk's in every method"}, "[0001]": {"range_across_methods_as_percent_of_their_mean": 3, "it_is": "below the bulk's in every method"}}, "inside_the_film": {"about": "In r²SCAN. The shares of the conductance along [1-210] weigh each state by its projections on the atoms' spheres, which favour d orbitals.", "layers": 20, "spacings_of_the_top_layers_in_the_bulk_and_here_A": [[0.782, 0.687], [1.564, 1.544], [0.782, 0.775]], "percent_of_the_conductance_by_layer_from_the_top": [["Ru", 6.6], ["Ru", 6.3], ["Ru", 5.5], ["Ru", 4.7], ["Ru", 4.7], ["Ru", 4.9], ["Ru", 4.3], ["Ru", 4.1], ["Ru", 4.4], ["Ru", 4.5], ["Ru", 4.5], ["Ru", 4.4], ["Ru", 4.1], ["Ru", 4.3], ["Ru", 4.9], ["Ru", 4.7], ["Ru", 4.7], ["Ru", 5.5], ["Ru", 6.3], ["Ru", 6.6]]}, "structure_in_r²SCAN": {"repeat_A": [[2.7086, 0.0, 0.0], [0.0, 4.2646, 0.0]], "currents'_directions": {"[1-210]": [1.0, 0.0, 0.0], "[0001]": [0.0, 1.0, 0.0]}, "atoms_A": [["Ru", 0.0, 5.331, 7.606], ["Ru", 1.354, 3.198, 8.292], ["Ru", 1.354, 5.331, 9.836], ["Ru", 0.0, 3.198, 10.611], ["Ru", 0.0, 5.331, 12.198], ["Ru", 1.354, 3.198, 12.979], ["Ru", 1.354, 5.331, 14.541], ["Ru", 0.0, 3.198, 15.324], ["Ru", 0.0, 5.331, 16.879], ["Ru", 1.354, 3.198, 17.666], ["Ru", 1.354, 5.331, 19.234], ["Ru", 0.0, 3.198, 20.021], ["Ru", 0.0, 5.331, 21.576], ["Ru", 1.354, 3.198, 22.359], ["Ru", 1.354, 5.331, 23.921], ["Ru", 0.0, 3.198, 24.702], ["Ru", 0.0, 5.331, 26.289], ["Ru", 1.354, 3.198, 27.064], ["Ru", 1.354, 5.331, 28.608], ["Ru", 0.0, 3.198, 29.294]], "their_moments_muB": [-0.43, -0.02, -0.02, 0.0, 0.01, -0.01, -0.01, 0.0, 0.02, 0.01, -0.01, -0.02, 0.0, 0.01, 0.01, -0.01, 0.0, 0.02, 0.02, 0.43]}, "notes_on_the_results": {"doubts": ["It has moments in r²SCAN, unlike the bulk in these runs. r²SCAN tends to overestimate a metal's moments, so they may be too large or spurious.", "The methods differ by over half on the largest moment, which is part of their spread."]}, "run_times": ["r²SCAN relaxation of a bulk crystal, in VASP, 2 runs (2 atoms): 24 to 67 s each on 16 vCPUs (AMD EPYC).", "r²SCAN bands of a bulk crystal, in VASP (2 atoms): 178 s on 16 vCPUs (AMD EPYC).", "PBEsol relaxation of a bulk crystal, in VASP, 2 runs (2 atoms): 9 to 29 s each on 16 vCPUs (AMD EPYC).", "PBEsol bands of a bulk crystal, in VASP (2 atoms): 74 s on 16 vCPUs (AMD EPYC).", "RPBE relaxation of a bulk crystal, in VASP, 2 runs (2 atoms): 18 to 44 s each on 16 vCPUs (AMD EPYC, Intel Xeon).", "RPBE bands of a bulk crystal, in VASP (2 atoms): 67 s on 16 vCPUs (AMD EPYC).", "PBEsol bands with spin–orbit coupling of a bulk crystal, in VASP (2 atoms): 340 s on 16 vCPUs (AMD EPYC).", "PBEsol relaxation of a film, in VASP, 2 runs (20 atoms): 1,471 to 3,116 s each on 16 vCPUs (AMD EPYC).", "r²SCAN relaxation of a film, in VASP, 2 runs (20 atoms): 4,086 to 4,512 s each on 16 vCPUs (AMD EPYC, Intel Xeon).", "r²SCAN single point of a film, in VASP, 3 runs (20 atoms): 2,213 to 6,453 s each on 16 vCPUs (AMD EPYC).", "r²SCAN bands of a film, in VASP (20 atoms): 15,441 s on 16 vCPUs (AMD EPYC).", "r²SCAN single point of a bulk crystal, in VASP (2 atoms): 294 s on 16 vCPUs (AMD EPYC).", "PBEsol bands of a film, in VASP (20 atoms): 7,295 s on 16 vCPUs (AMD EPYC).", "PBEsol single point of a film, in VASP (20 atoms): 1,779 s on 16 vCPUs (Intel Xeon).", "PBEsol single point of a bulk crystal, in VASP (2 atoms): 55 s on 16 vCPUs (AMD EPYC).", "RPBE bands of a film, in VASP (20 atoms): 8,197 s on 16 vCPUs (AMD EPYC).", "RPBE single point of a film, in VASP (20 atoms): 4,871 s on 16 vCPUs (AMD EPYC).", "RPBE single point of a bulk crystal, in VASP (2 atoms): 94 s on 16 vCPUs (AMD EPYC)."]}